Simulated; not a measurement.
{"property": "adsorption energy", "adsorbate": "C2H6", "adsorbate_name": "ethane", "adsorbate_formula": "C2H6", "surface": "bare TiN(100)", "series": ["Adsorption of ethyl compounds, EtX, on bare TiN(100), changing the head group X", "Adsorption of the C2 hydrocarbons on bare TiN(100), changing the order of the C–C bond", "Adsorption of C2H6 on the metals, nitrides and oxides that meet in selective deposition, changing the surface"], "definition": "The energy of the slab with one adsorbate, less those of the relaxed clean slab and the free adsorbate, so that a negative one means binding. It has no zero-point, thermal or spin–orbit term.", "method": "Plane-wave PAW DFT, with a dipole correction and Gaussian smearing of 0.2 eV, extrapolated to none. r²SCAN+rVV10 relaxed the slabs at a cutoff of 570 eV with a shifted 2×2 mesh, and their energies are single points with a Γ-centred 3×3 mesh. rev-vdW-DF2 and vdW-DF2 each relaxed the lowest structure and its references again, with no search of its own (so a looser form may be lower in it) and with the slab scaled to its own lattice, at 510 eV (570 for vdW-DF2). The free adsorbate is in a box, at Γ with 0.01 eV of smearing. The DFT code's cutoffs are the middle of a smooth edge, and its single points have its search for lower electronic states. The slab's runs have no spin.", "slab": "The slab was cut from the bulk crystal, with 4 atomic layers. The lowest 2 are held at the bulk's places. Its cell has 52 Ti and 52 N, and one adsorbate on one side, which is 0.86 per nm².", "search": "The learned potential PET-MAD with D3 and another learned potential proposed poses from 240 starts and 48 further moves. DFT took a few steps in 10 trials, and went on to relax 4. The search was for the whole molecule, and didn't look for its reactions, whose products may lie much lower. Starts were put in contact, so a barrier may lie between the gas and a structure here.", "known_errors": "Against 5 measured energies of small molecules on RuO₂, IrO₂ and TiN, r²SCAN+rVV10 failed our check. It missed them by 0.47 eV on average (41% of their mean), mostly binding too strongly. The other methods' errors in the energies were 31% in rev-vdW-DF2, 17% in vdW-DF2 and 36% in RPBE. Against the RPA on its own structures, on Cu, Ru, Mo and TiN, r²SCAN+rVV10 bound molecules more strongly by 0.42 eV on average (44%, in 38 cases), and atoms and radicals by 0.45 eV (12%, in 17). rev-vdW-DF2 did so by 21% and 13%. In 70 random cases, two searches that were at least as thorough as this one differed by over 0.05 eV in five (by up to 1.2 eV, or about 50%), and in a sixth only one of them found a minimum with the molecule whole. So a lower structure is missed in a few per cent or more. In 25 cases, 1.3 to 2 times the area moved the energy by 0.02 eV on average (1%), and 0.19 at most. On ten metallic faces two more held layers moved CO's and O's energies by 0.06 eV on average (2%), and by 0.13 at most. ", "adsorption_energy_eV": {"r²SCAN+rVV10": -0.33, "rev-vdW-DF2": -0.26, "vdW-DF2": -0.24}, "agreement": "The 3 functionals agree on the sign. They span 0.09 eV, or 27% of r²SCAN+rVV10's value.", "in_r²SCAN+rVV10": {"geometry": {"about": "A bond here is a distance within 0.4 Å of the sum of two covalent radii, or 0.3 Å with H, and a partial one within about 0.7 Å.", "binding": "Its H is near enough to the surface's Ti for a long or partial bond.", "bonds_to_the_surface": {"adsorbate H (which had bonds to 1 C) to surface Ti (which had 5 N among its neighbours)": {"ang": [2.47], "bond_index_ICOBI": [0.02]}}, "height_of_its_lowest_C_over_the_outermost_N_and_Ti_ang": 3.09, "its_most_changed_bonds_free_and_adsorbed_ang": {"C–H": [[1.091, 1.098], [1.091, 1.096], [1.091, 1.092], [1.091, 1.092]], "C–C": [[1.522, 1.52]]}, "largest_move_in_the_slab_but_for_H_ang": {"N": 0.01}, "shortest_distance_to_its_periodic_images_ang": 7.79}, "parts_of_the_energy_eV": {"straining_the_slab": 0.0, "straining_the_adsorbate": 0.01, "joining_the_two_in_those_shapes": -0.34}, "rVV10's_term_within_the_whole_eV": -0.21, "bader_charges_e": {"net_on_the_adsorbate's_atoms": -0.03, "at_its_closest_bonds_before_and_after": {"adsorbate H (which had bonds to 1 C)": [-0.02, -0.04], "surface Ti (which had 5 N among its neighbours)": [1.84, 1.84]}}, "dipole_of_the_free_adsorbate_debye": 0.0, "work_function_clean_and_covered_eV": [2.78, 2.61], "d_band_centre_of_the_clean_site_from_the_fermi_level_eV": {"Ti": 0.83}, "structure": {"about": "In Å, from the slab's nearest atom, with z along the outward normal.", "cell_ang": [[10.77, 0.0, 0.0], [0.0, 10.77, 0.0], [0.0, 0.0, 27.0]], "adsorbate": ["C 0.33 0.40 3.15", "C 1.17 1.66 3.34", "H 0.95 -0.46 2.90", "H -0.42 0.55 2.37", "H -0.23 0.16 4.06", "H 1.84 1.82 2.49", "H 1.80 1.59 4.22", "H 0.54 2.55 3.45"], "nearest_atoms_of_the_slab": ["Ti 0.00 0.00 0.00", "Ti 1.65 2.49 -0.01", "N -0.42 2.08 0.13", "N 2.07 0.41 0.13", "N -2.08 -0.41 0.14", "N 3.73 2.90 0.14", "N 0.41 -2.07 0.14", "Ti -2.49 1.66 -0.01", "Ti 2.48 -1.66 -0.01", "Ti 4.14 0.83 -0.01", "N 1.24 4.56 0.14"]}}, "as_the_other_functionals_relaxed_it": {"rev-vdW-DF2": {"lattice_longer_by_percent": 0.1, "distance_from_its_H_to_Ti_ang": 2.54}, "vdW-DF2": {"lattice_longer_by_percent": 2.5, "binding": "No atom of it is within bonding distance of the surface, and it has no ordinary hydrogen bond.", "distance_from_its_H_to_Ti_ang": 2.73}}, "orbital_levels_from_the_vacuum_eV": {"about": "An empty level within 1.2 eV of the vacuum is left out.", "r²SCAN+rVV10": {"free_adsorbate": {"highest_filled": -8.42}}}, "runs_below": "They are those on the slab with its adsorbate, and any that ran out of memory. The references' had like inputs, and are left out with their warnings. The first steps were stopped after six on purpose, which the DFT code can call a failure.", "run_times": ["relaxations with a learned potential, and not DFT (112 atoms): 21 s on one shared H100.", "search for poses with the learned potential PET-MAD-S 1.6.0 and D3 (112 atoms): 717 s on 16 vCPUs (Intel Xeon).", "r²SCAN+rVV10 first steps from several poses in the DFT code, 3 runs (112 atoms): 764 to 1,804 s each on 8 vCPUs (AMD EPYC, Intel Xeon).", "r²SCAN+rVV10 relaxation, 4 runs (112 atoms): 229 to 1,433 s each on 8 vCPUs (AMD EPYC, Intel Xeon).", "r²SCAN+rVV10 single point, 3 runs (112 atoms): 274 to 484 s each on 16 vCPUs (AMD EPYC).", "run in the DFT code that needed more memory: 362 s on 8 vCPUs (AMD EPYC).", "rev-vdW-DF2 relaxation (112 atoms): 646 s on 8 vCPUs (AMD EPYC).", "rev-vdW-DF2 single point (112 atoms): 86 s on 16 vCPUs (AMD EPYC).", "vdW-DF2 relaxation (112 atoms): 898 s on 8 vCPUs (AMD EPYC).", "vdW-DF2 single point (112 atoms): 152 s on 16 vCPUs (AMD EPYC)."]}